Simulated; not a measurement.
{"formula": "Ba3YMo2O9", "space_group": "Cm", "property": "refractive index and optical absorption", "method": {"name": "r²SCAN+U by independent particles, moved to HSE06's gap, without excitons, local fields, phonons or spin–orbit coupling", "program": "dft", "known_error": "We have no test on magnets, and in our tests on 54 other crystals with direct gaps over 1.2 eV, it missed the refractive index measured below the gap by 3% on average."}, "notes": ["In a magnet one shift for all transitions is crude, and those within an ion's own shell, which colour many such crystals, are missing.", "The onsets share the error of HSE06's gap. In our one test on a magnet of a 4d or 5d metal HSE06's gap was about 2 eV wider than the measured one, and in 44 magnetic insulators of 3d metals it missed by 0.7 eV on average.", "The remaining notes are on the crystal's structure and ground state.", "The gap in r²SCAN+U may be too narrow, but a U on Mo or W can also open a gap in a crystal that is really a metal.", "r²SCAN+U can choose the wrong magnetic order, or give one to a crystal that really has none.", "With a U, an order of the d orbitals can distort a crystal far more than it really does."], "caution": "Some of these results are doubtful; see the notes after them.", "structure": {"cell": {"a": 10.206, "b": 5.887, "c": 7.222, "beta": 90.05}, "sites": [["Ba", "2a", 0, 0, 0], ["Ba", "2a", 0.3293, 0, 0.3373], ["Ba", "2a", 0.664, 0, 0.6736], ["Y", "2a", 0.9982, 0, 0.5045], ["Mo", "2a", 0.3306, 0, 0.8421], ["Mo", "2a", 0.664, 0, 0.164], ["O", "2a", 0.169, 0, 0.6811], ["O", "2a", 0.5115, 0, 0.0056], ["O", "2a", 0.8158, 0, 0.3196], ["O", "4b", 0.0826, 0.2643, 0.3204], ["O", "4b", 0.2501, 0.2487, 0.0067], ["O", "4b", 0.4074, 0.2371, 0.6832]], "relaxed_in": "r²SCAN+U (U = 2.7 eV on Mo)", "starting_structure": "a calculated one from the Alexandria database"}, "values": {"refractive_index_at_long_wavelengths": 2.44, "electronic_permittivity": 5.95, "refractive_index_at_589_nm": 1.57, "refractive_index_at_589_nm_by_polarisation": {"along b": 1.79, "at 35° from a": 1.65, "at 36° from c": 1.6}, "birefringence_at_long_wavelengths": 0.079, "birefringence_at_589_nm": 0.19, "abbe_number": null, "onset_of_direct_absorption_at_1_per_μm_eV": 1.72, "onset_above_band_gap_eV": 0.26, "onset_of_direct_absorption_at_10_per_μm_eV": 1.79, "direct_absorption_at_589_nm_per_μm": 32, "efficiency_of_an_ideal_solar_cell_0.5_μm_thick_by_direct_absorption_percent": 22.6}, "ground_state": {"method": "r²SCAN+U", "program": "dft", "energy_above_hull_meV_per_atom": 0, "magnetic_order": "antiferromagnetic"}, "notes_on_the_results": {"notes": ["Those differ slightly, which adds to the error of any difference between the runs, and can by itself fail a check.", "Every transition is moved up by 0.36 eV, which makes the least direct gap 1.60 eV, as in HSE06. The band gap in HSE06 is 1.46 eV, and without phonons nothing is absorbed between the two.", "The transition across r²SCAN+U's least direct gap is forbidden or nearly so: its Kane energy 2|p|²/m is under 0.01 eV. The first transition at that point whose mean Kane energy is 1 eV or more lies 2.84 eV higher.", "The polarisations' onsets lie close together: their spread, from where one reaches 1 per μm to where all do, is 0.07 eV.", "Up to 9 eV, the mean ε₂, smoothed by 0.1 eV, has peaks of 7.2 at 1.9 eV, 3.1 at 2.6 eV, 3.5 at 4.6 eV and 6.6 at 7.7 eV.", "Light of 589 nm lies above the direct gap, so the index there is the real part of a complex one, which we haven't tested and which can change fast with the wavelength. The mean index doesn't rise from 656 nm to 486, where it is 2.97 and 2.57, so it has no Abbe number.", "Sunlight (AM1.5G) offers 30.4 mA/cm² above the band gap of 1.46 eV, of which a film 500 nm thick on a mirror, with no reflection at its front, absorbs 21.2 by direct transitions. With only the radiative loss of a perfect absorber with that gap, a film's efficiency would be 22.6%.", "HSE06 can hold up moments and open a false gap in a compound of a 4d or 5d metal that is really a metal, as many ruthenates and molybdates are.", "The remaining notes are on the crystal's structure and ground state.", "The crystal's relaxation began in space group P-3m1 with 15 atoms in the primitive cell, and didn't keep that symmetry."]}, "run_times": {"this_property": ["HSE06 single point with band energies (30 atoms, 18 k-points, bands at 8 k-points, spin-polarised): 11 min on 16 vCPUs (AMD EPYC).", "PBEsol+U single point, 2 runs (30 atoms, 8 k-points, spin-polarised): 16 to 20 s each on 4 vCPUs (AMD EPYC).", "PBEsol+U search for the lowest filling of the orbitals (30 atoms, 8 k-points, spin-polarised, light settings): 2.1 min on 4 vCPUs (AMD EPYC).", "HSE06 single point with band energies (30 atoms, 18 k-points, bands at 8 k-points, spin-polarised): 91 s on 16 vCPUs (AMD EPYC).", "r²SCAN+U single point with independent-particle optics (30 atoms, 90 k-points, 45-point k-mesh for the optics, 275 bands, k·p interpolation between the k-points, spin-polarised): 2.6 min on 16 vCPUs (AMD EPYC).", "r²SCAN+U single point with independent-particle optics (30 atoms, 90 k-points, 1 k-point for the optics, 99 empty bands, spin-polarised): 3.1 min on 16 vCPUs (AMD EPYC).", "Together these used 5.1 vCPU-hours."]}}